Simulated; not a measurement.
{"formula": "CrN", "space_group": "Cmcm", "property": "phonon spectrum", "method": {"name": "harmonic phonons by finite displacements in r²SCAN", "program": "The DFT code for the forces and phonopy 4.13 for the interpolation, with our own scripts for the force constants and sums", "known_error": "In our tests of r²SCAN on magnetic insulators, mostly with a U, the highest optical frequency at Γ, without any longitudinal shift, was typically 1% from the measured one and at worst 35% (17 crystals), and the entropy, which lacks the spins' part, up to 22% too low (4)."}, "notes": ["The force constants are from frozen waves at 9 distinct wavevectors, on a superlattice that is at least 11 Å across.", "In its magnetic state the force constants repeat in a cell 2 times the primitive one, in which modes are counted.", "The LO–TO splitting is from Born charges and ε∞ found by perturbation theory with PBEsol+U, on the crystal as relaxed in PBEsol+U, with a U of 2.8 eV on Cr, so the longitudinal modes and the highest frequency are less sure than the rest.", "The modes are counted in a larger cell than the crystal's primitive one, and each wave holds several of the crystal's own. So Γ, the zone's boundary and a wave that doubles the cell are here the larger cell's, and no frequency counts as the crystal's value at one of those.", "The sums over the modes are given whether or not the crystal survives to each temperature, and leave out anharmonicity, thermal expansion and the spins' part.", "An instability between the calculated wavevectors could be missed, as could a weak one to a uniform strain.", "The Debye temperature is that of a Debye spectrum with the same mean frequency, and can lie far from the usual one, which rests on the sound waves.", "Wavevectors q are in the reciprocal axes of the conventional cell.", "The remaining notes are on the crystal's structure and ground state.", "The crystal's structure is within 0.1 Å of space group P6_3/mmc.", "r²SCAN can choose the wrong magnetic order, or give one to a crystal that really has none."], "caution": "The crystal's structure or ground state is in some doubt; see the notes after the results.", "values": {"has_imaginary_modes": false, "highest_frequency_cm-1": 691, "dispersion_in_the_larger_cell_cm-1": {"(ζ, 0, 0)": {"ζ = 0": [0, 0, 0, 198, 226, 232, 246, 290, 303, 349, 376, 383, 433, 470, 523, 530, 542, 560, 577, 597, 617, 628, 661, 689], "ζ = 1/8*": [77, 80, 120, 202, 231, 237, 264, 289, 305, 347, 376, 387, 425, 482, 521, 539, 546, 549, 584, 594, 622, 625, 647, 690], "ζ = 1/4*": [141, 150, 210, 222, 239, 244, 281, 299, 312, 343, 358, 404, 424, 510, 516, 523, 551, 556, 587, 598, 612, 621, 634, 691], "ζ = 3/8*": [178, 210, 212, 246, 249, 263, 290, 321, 326, 326, 341, 375, 474, 503, 521, 534, 558, 568, 572, 580, 604, 613, 650, 691], "ζ = 1/2": [194, 205, 248, 249, 251, 255, 296, 316, 325, 334, 350, 352, 499, 501, 530, 540, 544, 566, 573, 578, 605, 605, 656, 691]}, "(0, ζ, 0)": {"ζ = 0": [0, 0, 0, 198, 226, 232, 246, 290, 303, 349, 376, 383, 434, 470, 530, 536, 542, 548, 560, 577, 628, 661, 666, 682], "ζ = 1/8*": [44, 49, 73, 195, 227, 233, 241, 290, 302, 352, 376, 384, 430, 476, 528, 538, 540, 548, 560, 579, 625, 656, 668, 683], "ζ = 1/4*": [88, 93, 142, 187, 227, 229, 235, 290, 298, 351, 363, 406, 419, 486, 524, 536, 541, 548, 561, 585, 619, 644, 673, 686], "ζ = 3/8*": [128, 128, 174, 186, 224, 231, 236, 290, 294, 317, 374, 405, 436, 484, 523, 530, 545, 548, 574, 593, 610, 624, 679, 686], "ζ = 1/2": [155, 155, 164, 164, 234, 234, 272, 272, 291, 291, 389, 389, 464, 464, 526, 526, 547, 547, 598, 598, 601, 601, 684, 684]}, "(0, 0, ζ)": {"ζ = 0": [0, 0, 0, 198, 227, 232, 246, 290, 303, 349, 383, 433, 470, 523, 530, 542, 548, 560, 577, 597, 609, 628, 661, 682], "ζ = 1/8*": [51, 51, 87, 210, 224, 230, 248, 288, 307, 346, 380, 425, 476, 523, 530, 541, 549, 562, 577, 596, 612, 629, 660, 679], "ζ = 1/4*": [100, 100, 170, 216, 222, 239, 253, 283, 317, 338, 371, 401, 492, 524, 530, 539, 551, 564, 578, 593, 619, 633, 657, 671], "ζ = 3/8*": [142, 143, 200, 205, 245, 260, 273, 277, 324, 330, 359, 361, 512, 526, 529, 535, 555, 563, 581, 590, 629, 640, 650, 661], "ζ = 1/2": [176, 176, 179, 179, 269, 269, 302, 302, 309, 309, 345, 345, 527, 527, 527, 527, 559, 559, 586, 586, 641, 641, 650, 650]}}, "density_of_states": {"bin_width_cm-1": 40, "percent_of_modes": [0, 0, 1, 1, 4, 10, 11, 10, 10, 3, 1, 2, 8, 14, 10, 8, 7, 1]}, "mean_frequency_cm-1": 423, "mean_frequency_by_element_cm-1": {"Cr": 291, "N": 555}, "debye_temperature_of_the_mean_frequency_K": 812, "widest_gap_cm-1": 0, "zero_point_energy_meV_per_atom": 78.7, "vibrational_free_energy_meV_per_atom": {"50 K": 79, "100 K": 78, "200 K": 74, "298 K": 63, "600 K": -4, "1000 K": -146}, "vibrational_entropy_J_per_K_mol_atoms": {"50 K": 0.2, "100 K": 1.7, "200 K": 7.5, "298 K": 13.6, "600 K": 27.9, "1000 K": 39.9}, "isochoric_heat_capacity_J_per_K_mol_atoms": {"50 K": 0.7, "100 K": 4.5, "200 K": 12.7, "298 K": 17.6, "600 K": 22.7, "1000 K": 24.1}, "isochoric_specific_heat_at_298_K_J_per_g_K": 0.533, "mean_on_site_force_constant_N_per_m": {"Cr": 285, "N": 262}, "rms_displacement_along_one_axis_at_298_K_Å": {"Cr": 0.05, "N": 0.056}, "rms_displacement_along_one_axis_at_0_K_Å": {"Cr": 0.035, "N": 0.048}, "rms_displacement_by_axis_at_298_K_Å": {"Cr": {"a": 0.052, "b": 0.05, "c": 0.049}, "N": {"a": 0.056, "b": 0.055, "c": 0.057}}}, "measured": ["Measured on CrN (Fm-3m): heat capacity 23.5 J/(K·mol of atoms) (294 K, approximate).", "Measured on CrN (rock-salt, Fm-3m): heat capacity 51 J/(mol K) (298 K).", "Measured on CrN (Fm-3m): heat capacity 11 cal/(mol K) (298 K).", "Measured on CrN (Fm-3m): standard entropy 8.9 cal/(mol K), or 18.6 J/(K·mol of atoms) (298 K).", "Measured on CrN (Fm-3m): standard entropy 37.4 J/(mol K) (298 K).", "Measured on CrN (Fm-3m): standard entropy 37.7 J/(mol K), or 18.9 J/(K·mol of atoms) (298 K)."], "structure": {"cell": {"a": 2.844, "b": 4.992, "c": 4.983}, "sites": [["Cr", "4a", 0, 0, 0], ["N", "4c", 0, 0.3297, 0.25]], "relaxed_in": "r²SCAN", "starting_structure": "a calculated one from the Open Quantum Materials Database"}, "ground_state": {"method": "r²SCAN", "program": "dft", "energy_above_hull_meV_per_atom": 22, "magnetic_order": "antiferromagnetic"}, "notes_on_the_results": {"notes": ["At Γ the optical modes are at 198, 226, 232, 246, 290, 303, 349, 376, 383, 433, 470, 523, 530, 542, 548, 560, 577, 597, 628, 661 and 682 cm⁻¹. That is without the field of a longitudinal wave, with which the highest is 689 cm⁻¹.", "On the zone's boundary, where a wave doubles the cell, the lowest mode at each point is 155 cm⁻¹ at q = (0, 1/2, 0), 176 cm⁻¹ at q = (0, 0, 1/2), 192 cm⁻¹ at q = (1/2, 1/2, 0), 194 cm⁻¹ at q = (1/2, 0, 0), 212 cm⁻¹ at q = (0, 1/2, 1/2), 241 cm⁻¹ at q = (1/2, 1/2, 1/2) and 250 cm⁻¹ at q = (1/2, 0, 1/2). The softest has 94% of its kinetic energy on Cr, and moves the atoms mostly along c. Cr moves furthest.", "The spectrum has no gap wider than 6 cm⁻¹.", "The forces are those of its calculated antiferromagnetic order at 0 K.", "The dispersion's lines are in the reciprocal axes of the conventional cell, and run from Γ up to the wave that doubles the cell in which modes are counted, so each point also has the modes that are folded onto it. A point with * is interpolated, which is least sure for the lowest branches, and can make a real mode imaginary. At ζ = 0 the longitudinal modes have their shift for that direction.", "The remaining notes are on the crystal's structure and ground state.", "The crystal's relaxation began in space group Pnma with 8 atoms in the primitive cell, and ended within 0.03 Å of the higher symmetry of space group Cmcm.", "The crystal lies 22 meV per atom above another structure of this formula, a measured one (COD 9016422) in space group Fm-3m.", "In its magnetic order, a distortion shifts atoms by up to 0.06 Å, which is averaged out in the structure that is given.", "Without a U, the gap in r²SCAN of a compound with moments on an open d shell can be several times too narrow."]}, "run_times": {"this_property": ["r²SCAN single point (16 atoms, 216 k-points, spin-polarised): 24 s on 4 vCPUs (Intel Xeon).", "r²SCAN single point, 44 runs (spin-polarised): from 10 s (16 atoms, 216 k-points) to 2.9 min (64 atoms, 54 k-points) on 16 vCPUs, summing to 32 min.", "PBEsol+U single point, 2 runs (16 atoms, spin-polarised): 7 s (72 k-points) and 12 s (256 k-points) on 4 vCPUs (Intel Xeon).", "PBEsol+U relaxation (16 atoms, 72 k-points, spin-polarised, 8 steps): 13 s on 4 vCPUs (Intel Xeon).", "PBEsol+U single point with band energies, 2 runs (16 atoms, 256 k-points, spin-polarised): 8 s (bands at 48 k-points) and 11 s (bands at 96 k-points) on 16 vCPUs (AMD EPYC).", "PBEsol+U single point with band energies, 2 runs (16 atoms, 256 k-points, spin-polarised): 12 s (bands at 10 k-points) and 17 s (bands at 20 k-points) on 4 vCPUs (Intel Xeon).", "PBEsol+U DFPT permittivity and Born charges with their ground state (16 atoms, 150 k-points, further k-points of its own for the field's response, spin-polarised): 32 s on 16 vCPUs (AMD EPYC).", "phonopy, phonon spectrum and thermal properties from given force constants (8 atoms): 2 s on 4 vCPUs (Intel Xeon).", "phonopy, phonon density of states from given force constants (8 atoms): 2 s on 4 vCPUs (Intel Xeon).", "phonopy, phonon dispersion from given force constants (8 atoms): 1 s on 4 vCPUs (Intel Xeon).", "Together these used 8.9 vCPU-hours."]}}